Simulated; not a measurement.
{"formula": "AgNi(SO4)2", "space_group": "C2/m", "property": "magnetic ordering temperature, exchange couplings and magnons", "method": {"name": "r²SCAN+U (U = 2.4 eV on Ni) fit to collinear orders' energies, with a classical Monte Carlo", "program": "The DFT code and UppASD 6.0.2", "known_error": "On oxides and fluorides with a U it was mostly too low, and came within a quarter of the measured ordering temperature for 7 of 9 in our first test but only 1 of 11 in a second, where it gave 0.1 to 2 times the measured one, and it was far too high for a ferromagnetic iodide."}, "notes": ["The couplings are from the energies of collinear orders, with the relaxed crystal held. 19 runs were made, in cells of up to 24 atoms. The k-meshes have 72 to 147 points.", "The Curie–Weiss temperature is much rougher than an ordering temperature, and can have the wrong sign where couplings compete.", "A coupling's neighbours are the number of such pairs that an atom of its first site has, on average.", "With a U the couplings and magnons may still be too strong. Classical spins order too low, which can hide that in the temperature.", "The remaining notes are on the crystal's structure and ground state.", "r²SCAN+U can choose the wrong magnetic order, or give one to a crystal that really has none."], "caution": "Some of these results are doubtful; see the notes after them.", "values": {"neel_temperature_K": 51, "mean_field_temperature_K": 95, "curie_weiss_temperature_K": -130, "model_keeps_the_order": true, "magnon_bandwidth_meV": 80, "fastest_magnon_speed_km_per_s": 18, "mean_spins_with_what_they_induce_μB": {"Ag": 1.0, "Ni": 2.0}, "chief_couplings": [{"pair": "Ag–Ni", "distance_Å": 3.43, "neighbours": 2, "spins": "parallel", "J_meV": -0.95}, {"pair": "Ag–Ni", "distance_Å": 5.77, "neighbours": 4, "spins": "opposed", "J_meV": -6.93}, {"pair": "Ag–Ag", "distance_Å": 4.8, "neighbours": 4, "spins": "opposed", "J_meV": -3.46}, {"pair": "Ag–Ag", "distance_Å": 5.25, "neighbours": 2, "spins": "parallel", "J_meV": -5.64}, {"pair": "Ni–Ni", "distance_Å": 5.25, "neighbours": 2, "spins": "parallel", "J_meV": -3.08}]}, "structure": {"cell": {"a": 8.042, "b": 5.249, "c": 6.852, "beta": 93.12}, "sites": [["Ag", "2a", 0, 0, 0], ["Ni", "2c", 0, 0, 0.5], ["S", "4i", 0.3484, 0, 0.272], ["O", "4i", 0.2405, 0, 0.4352], ["O", "4i", 0.2583, 0, 0.0776], ["O", "8j", 0.0428, 0.2691, 0.7188]], "relaxed_in": "r²SCAN+U (U = 2.4 eV on Ni)", "starting_structure": "a calculated one, made by putting other elements into a structure from the Materials Project or the Crystallography Open Database and relaxing it with the learned potential PET-OMat"}, "ground_state": {"method": "r²SCAN+U", "program": "dft", "energy_above_hull_meV_per_atom": 7, "magnetic_order": "antiferromagnetic"}, "notes_on_the_results": {"notes": ["They are fitted to E = −Σ J e·e over pairs of unit vectors, so a positive J favours parallel spins. There are 7 couplings, out to 6.3 Å, which take in those of longer bonds. Of the couplings, 2 are too small to tell from none, and taken as none. The fit has no separate term for one bond within that reach. The fit misses the energies by 0.19 meV per spin, where those energies span 35 meV per spin. Divalent silver is like divalent copper, for which KCuF₃ came out over four times too warm, and it has hardly been tested here.", "All of one atom's couplings add up to: Ag +28.4, Ni +19.7 meV. In such a sum each counts as positive where it favours this order. In the model, parallel spins lie 35 meV per spin above this order, with the structure held.", "This order isn't quite stable in the model, but cooling it in UppASD finds nothing that is lower by a thousandth of its energy.", "In one direction its order has next to no stiffness, since its layers or chains are hardly coupled or since couplings cancel, and a lone layer or chain of such spins never quite orders. So the Monte Carlo's figure is only an estimate: the temperature at which the order spreads across the finite sample that was simulated, or across one of its layers. Whether and where the real crystal orders would depend on its anisotropy and on quantum fluctuations, which are left out. Couplings that oppose this order cancel 31% of those that favour it. The Monte Carlo's figure is sensitive to errors in that share.", "The magnons are from linear spin-wave theory without anisotropy. The long waves' speed in the slowest direction couldn't be settled.", "With the same couplings, quantum spins that all had one S would have mean-field and Curie–Weiss temperatures (S + 1)/S times as large as these classical ones. But the model's moments differ in size, and if the real spins do too, no such factor holds.", "The remaining notes are on the crystal's structure and ground state.", "The crystal lies 7 meV per atom above another structure of this formula, one from our own calculations in space group P-1.", "The crystal has moments on Ag, which has no U, and in our tests on such compounds so narrow a gap in r²SCAN+U was typically a seventh of HSE06's."]}, "run_times": {"this_property": ["r²SCAN+U single point, 17 runs (24 atoms, 72 k-points, spin-polarised): 12 to 33 s each on 16 vCPUs (AMD EPYC), summing to 5.0 min.", "r²SCAN+U single point, 2 runs (12 atoms, 147 k-points, spin-polarised): 18 to 19 s each on 4 vCPUs (AMD EPYC).", "UppASD, classical Heisenberg Monte Carlo temperature scan with the model's ground state and spin waves (4 spins and 20 couplings per cell, supercells of some thousands of spins): 63 s on 16 vCPUs (AMD EPYC).", "Together these used 99 vCPU-minutes."]}}